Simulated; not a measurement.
{"formula": "AgTeO2(NO3)", "space_group": "Pbcn", "property": "dielectric response", "method": {"name": "r²SCAN perturbation theory, at 0 K", "program": "dft", "known_error": "In our tests against measurements, in r²SCAN, electronic permittivities under 5, in transition metals' compounds, were typically 10% off (4 crystals), and static ones under 20 were 4% off (85, mostly measured at room temperature)."}, "notes": ["The indices and the reflectance, at normal incidence, hold well below the gap and above the vibrations, and the polarisability is by Clausius and Mossotti's relation. A single permittivity is a mean over directions, and the single index and the reflectance follow from the mean electronic permittivity. The principal indices are listed lowest first, and the birefringence is their spread.", "Tensors have x along a and y in the plane of a and b, and a Born tensor is that of the atom at its site's listed position, with a row for each direction of the field. An element's sites are numbered in the structure's order.", "The listed frequencies are harmonic, at Γ and transverse, with each degenerate set given once. Stability away from Γ wasn't calculated.", "The values leave out spin–orbit coupling.", "The remaining notes are on the crystal's structure and ground state.", "r²SCAN puts Cu's and Ag's filled d levels too high, so such a compound's gap is typically 0.8 to 1.5 eV too narrow, and can close."], "caution": "Some of these results are doubtful; see the notes after them.", "values": {"static_permittivity": 13.8, "electronic_permittivity": 4.03, "ionic_permittivity": 9.78, "refractive_index": 2.01, "principal_refractive_indices": [1.965, 1.981, 2.076], "birefringence": 0.111, "reflectance_below_the_gap": 0.112, "electronic_polarisability_Å3_per_formula_unit": 12.6, "static_permittivity_tensor": [[14.2, 0, 0], [0, 8.77, 0], [0, 0, 18.5]], "electronic_permittivity_tensor": [[3.86, 0, 0], [0, 3.92, 0], [0, 0, 4.31]], "born_charges_e": [{"site": "Ag", "mean": 1.4, "tensor": [[1.55, 0, 0.1], [0, 1.33, 0], [0.18, 0, 1.3]]}, {"site": "N", "mean": 2.26, "tensor": [[1.61, 0, -1.61], [0, 3.63, 0], [-1.57, 0, 1.53]]}, {"site": "Te", "mean": 4.09, "tensor": [[2.94, 0, -0.28], [0, 3.2, 0], [0.02, 0, 6.15]]}, {"site": "O1", "mean": -1.45, "tensor": [[-0.89, 0, 0.15], [0, -2.7, 0], [0.13, 0, -0.76]]}, {"site": "O2", "mean": -1.22, "tensor": [[-1.19, -0.51, 0.73], [-0.46, -1.26, 0.57], [0.65, 0.56, -1.22]]}, {"site": "O3", "mean": -1.93, "tensor": [[-1.42, 0.22, 0.24], [0.27, -1.47, 0.37], [0.13, 1.42, -2.89]]}], "infrared_active_frequencies_cm-1": [19, 31, 55, 59, 63, 84, 88, 102, 108, 116, 121, 122, 149, 164, 169, 177, 216, 217, 219, 329, 334, 334, 486, 564, 565, 673, 711, 718, 718, 799, 802, 1063, 1345, 1370, 1381], "permittivity_that_each_adds": [0.98, 1.61, 0.01, 0.87, 0.17, 0.31, 0.43, 0.79, 0.24, 0.79, 0.25, 0.05, 0.41, 0.05, 0.0, 0.0, 0.0, 0.01, 0.21, 0.11, 0.13, 1.73, 0.03, 0.11, 0.12, 0.12, 0.0, 0.0, 0.0, 0.0, 0.0, 0.0, 0.13, 0.05, 0.05], "other_optical_frequencies_cm-1": [37, 43, 60, 62, 63, 70, 73, 82, 83, 88, 102, 107, 109, 116, 120, 121, 134, 144, 145, 149, 159, 168, 177, 200, 206, 209, 210, 220, 236, 238, 251, 252, 340, 490, 496, 496, 498, 498, 649, 649, 671, 671, 701, 707, 707, 710, 718, 718, 799, 802, 1064, 1064, 1064, 1321, 1322, 1370, 1381, 1413], "highest_polar_longitudinal_frequency_cm-1": 1412}, "structure": {"cell": {"a": 5.561, "b": 14.187, "c": 5.316}, "sites": [["Ag", "4c", 0, 0.1168, 0.25], ["N", "4c", 0, 0.7567, 0.25], ["Te", "4c", 0, 0.4381, 0.25], ["O", "4c", 0, 0.846, 0.25], ["O", "8d", 0.144, 0.2864, 0.6113], ["O", "8d", 0.2056, 0.4772, 0.9369]], "relaxed_in": "r²SCAN", "starting_structure": "a measured one from the Crystallography Open Database"}, "ground_state": {"method": "r²SCAN", "program": "dft", "energy_above_hull_meV_per_atom": 15, "magnetic_order": "none"}, "notes_on_the_results": {"notes": ["Of the 9.78 that the ions add to the mean permittivity, 1.73 comes from the vibration at 334 cm⁻¹ (kinetic energy 87% O and 13% Te), 1.61 from that at 31 cm⁻¹ (42% Te, 29% Ag and 25% O) and 0.98 from that at 19 cm⁻¹ (53% Te, 29% Ag and 17% O). The polar vibrations' mean frequency, weighted by what each adds and taken over inverse squares, is 45 cm⁻¹.", "The lowest optical vibration's kinetic energy is 53% Te, 29% Ag and 17% O, and the highest one's 70% N and 30% O.", "The lowest frequency is too near zero to tell whether the crystal would distort, since for such a vibration a real one under 20 cm⁻¹ can't be told from an imaginary one.", "The structure's symmetry forbids piezoelectricity."]}, "run_times": {"this_property": ["r²SCAN DFPT Γ-point phonons, permittivity and Born charges with their ground state (32 atoms, 40 k-points, further k-points of its own for the field's response): 2.2 min on 16 vCPUs (Intel Xeon)."]}}